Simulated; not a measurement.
{"material": "P6₃/mmc VP(10-10) on Pm-3m CoAl(100)", "family": "joints between two conductors", "design": {"substrate": "CoAl", "film": "VP", "fit": 1}, "method": "One abrupt interface between two stoichiometric slabs in vacuum, at 0 K, with the film strained to the substrate. Indices are on the axes of each space group's standard setting. Each crystal was relaxed beforehand in r²SCAN+rVV10 in VASP. The learned potential PET-MAD ranked its faces and endings, and with D3 chose the arrangement, and but for magnetic metals and some other magnets set the film's thinning and inner displacements and each slab's far face, which DFT holds as they are. r²SCAN+rVV10 in our DFT code (PAW, 480 eV, dipole correction) relaxed up to 6 Å on each side of the interface, and the same atoms of each slab alone, for up to three pairs of endings. The values are those of the pair with the highest work of separation less the cost of its two cuts, which is the potential's less what the bare slabs gain in DFT.", "check_against_measurements": {"summary": "The works were compared with published values for 30 pairs. The 6 pairs of solid elements, whose values rest on estimated surface energies, were 0.27 J/m² off (root mean square), but the 24 of a metal on a carbide, nitride or boride, mostly measured as liquid drops and then raised by 28% (the median by which the solid metals' calculated surface energies exceed their liquids' measured surface tensions), were 1.3 J/m² too high on average, and their differences hardly beat predicting none (1.15 against 1.26 J/m²). The work functions of 41 faces, nearly all of elements, were 0.31 eV off, and 0.11 eV too low on average. Works between other compounds, and the distance, are unchecked. About a fifth of the library was added after this comparison: most of its magnets, ordered alloys and semimetals, every crystal of over 24 atoms, and those with Pr, Nd or a noble gas.", "properties": {"work of separation": {"bar": "missed, with an error in a change of 1.18 J/m², against a bar of 0.45 and 1.44 for predicting no change", "least_change_taken_as_resolved": "1.45 J/m²"}, "contact potential": {"bar": "missed, with an error in a change of 0.41 eV, against a bar of 0.30 and 0.82 for predicting no change", "least_change_taken_as_resolved": "0.45 eV"}}}, "warnings": ["Nothing tests how far the two crystals would react in time, or whether this interface could be grown. Other faces, endings or oxygen contents can give very different values."], "substrate": {"formula": "CoAl", "space_group": "Pm-3m", "lattice_lengths_A": [2.817, 2.817, 2.817], "face": "(100)", "cells_in_the_ending": 1, "outer_planes_before_relaxing": "Co, Al at 1.4 Å, Co at 2.8 Å", "on_the_relaxed_bare_face": "each element's outermost atom lies at a depth of 0.0 Å for Co and 1.3 Å for Al", "bare_work_function_eV": 4.32}, "film": {"formula": "VP", "space_group": "P6_3/mmc", "lattice_lengths_A": [3.137, 3.137, 6.195], "face": "(10-10)", "cells_in_the_ending": 1, "outer_planes_before_relaxing": "P, V₂ at 0.9 Å, P at 1.8 Å, P at 2.7 Å", "on_the_relaxed_bare_face": "each element's outermost atom lies at a depth of 0.0 Å for P and 1.0 Å for V", "note": "The lattice lengths are the unstrained crystal's, and the bare levels the strained film's.", "bare_work_function_eV": 4.87}, "fit": "2 cells of VP(10-10) on 5 of CoAl(100), with [1-210] along [012], in 39.7 Å² and 90 atoms; the film is strained by +1.7% and +0.4% in the plane and −0.9% along its normal", "values": {"work_of_separation_J_per_m2": 4.95, "shortest_distance_across_A": 2.13, "contact_potential_eV": 0.55}, "standard_errors": {}, "definitions": {"work_of_separation_J_per_m2": "The energy to part the interface into two relaxed slabs, with the film still strained.", "shortest_distance_across_A": "The shortest distance between an atom of the substrate and one of the film.", "contact_potential_eV": "The film's work function less the substrate's, on the bare faces that join."}, "search": ["the learned potential PET-MAD, with D3's dispersion, relaxed 32 placings of 2 pairs of endings, and has a work of separation of 5.18 J/m² for this one", "CoAl ends, before relaxing and in one cell of its face, in Co, Al at 1.4 Å, Co at 2.8 Å", "VP ends, before relaxing and in one cell of its face, in P, V₂ at 0.9 Å, P at 1.8 Å, P at 2.7 Å"], "other_endings": [], "bonding": "shortest distance across 2.13 Å (P–Co, the film's atom first); contacts within 1.17 times their covalent radii and 0.7 Å of both atoms' shortest: P–Co 17.6 per nm² at 2.13–2.49 Å, V–Co 20.2 per nm² at 2.37–2.88 Å, P–Al 2.5 per nm² at 2.58 Å", "structure": {"cell_A": [[2.817, 5.633, 0.0], [-5.633, 2.817, 0.0], [0.0, 0.0, 40.32]], "symbols": "Al Co Al Co Al Co Al Co Al Co Al Co Al Co Al Co Al Co Al Co Al Co Al Co Al Co Al Co Al Co Al Co Al Co Al Co Al Co Al Co Al Co Al Co Al Co Al Co Al Co P V V P P V V P P V V P P V V P P V V P P V V P P V V P P V V P P V V P P V V P", "substrate_atoms": 50, "positions_from_the_learned_potential_A": [[-1.41, 4.23, 7.03], [-2.82, 2.82, 8.36], [-1.41, 4.22, 9.81], [-2.82, 2.82, 11.2], [-1.41, 4.22, 12.61], [-2.82, 2.82, 14.01], [-1.41, 4.22, 15.42], [-2.84, 2.82, 16.81], [-1.48, 4.26, 18.27], [-2.86, 2.74, 19.61], [-1.41, 7.04, 7.03], [-2.82, 5.63, 8.36], [-1.41, 7.04, 9.81], [-2.82, 5.63, 11.2], [-1.41, 7.04, 12.61], [-2.82, 5.63, 14.01], [-1.4, 7.04, 15.42], [-2.82, 5.63, 16.8], [-1.46, 7.0, 18.29], [-2.82, 5.62, 19.98], [-4.23, 4.23, 7.03], [2.82, 5.63, 8.36], [-4.23, 4.22, 9.81], [-5.63, 2.82, 11.2], [-4.22, 4.22, 12.61], [0.0, 0.0, 14.01], [-4.23, 4.23, 15.41], [-5.61, 2.81, 16.81], [-4.18, 4.26, 18.28], [-5.59, 2.9, 19.63], [1.41, 4.23, 7.03], [-0.0, 2.82, 8.36], [1.41, 4.22, 9.81], [0.0, 2.82, 11.2], [1.41, 4.22, 12.61], [-0.0, 2.82, 14.01], [1.41, 4.23, 15.42], [0.01, 2.83, 16.82], [1.48, 4.19, 18.28], [-0.1, 2.8, 19.51], [-1.41, 1.41, 7.03], [-0.0, 5.63, 8.36], [-1.41, 1.41, 9.81], [0.0, 5.63, 11.2], [-1.41, 1.41, 12.61], [-0.0, 5.63, 14.01], [-1.41, 1.41, 15.41], [-0.01, 5.62, 16.82], [-1.41, 1.41, 18.1], [0.1, 5.65, 19.52], [-4.28, 2.83, 33.29], [0.75, 2.07, 32.24], [-2.27, 3.58, 32.24], [-1.47, 1.42, 31.6], [-3.58, 4.23, 30.49], [-0.08, 0.72, 29.68], [-2.85, 2.11, 29.68], [0.65, 5.64, 28.79], [-4.28, 2.83, 27.9], [0.65, 2.12, 27.0], [-2.17, 3.53, 27.01], [-1.47, 1.42, 26.11], [-3.58, 4.24, 25.21], [-0.06, 0.7, 24.35], [-2.88, 2.13, 24.35], [0.63, 5.66, 23.48], [-4.29, 2.82, 22.55], [0.66, 2.07, 21.74], [-2.15, 3.5, 21.75], [-1.43, 1.42, 20.69], [-2.87, 5.64, 33.29], [2.16, 4.88, 32.24], [-0.87, 6.4, 32.24], [-0.06, 4.23, 31.6], [-2.17, 7.05, 30.49], [1.33, 3.54, 29.68], [-1.44, 4.92, 29.68], [-0.76, 2.82, 28.79], [-2.88, 5.64, 27.9], [2.05, 4.94, 27.0], [-0.76, 6.35, 27.01], [-0.06, 4.23, 26.11], [-2.17, 7.04, 25.21], [1.36, 3.53, 24.34], [-1.48, 4.94, 24.34], [-0.74, 2.81, 23.48], [-2.86, 5.64, 22.42], [2.02, 4.95, 21.74], [-0.76, 6.41, 21.72], [-0.07, 4.23, 21.09]], "relaxed_positions_A": [[-1.41, 4.23, 7.03], [-2.82, 2.82, 8.36], [-1.41, 4.22, 9.81], [-2.82, 2.82, 11.2], [-1.41, 4.22, 12.61], [-2.82, 2.82, 14.01], [-1.41, 4.22, 15.43], [-2.84, 2.82, 16.83], [-1.49, 4.25, 18.3], [-2.88, 2.75, 19.67], [-1.41, 7.04, 7.03], [-2.82, 5.63, 8.36], [-1.41, 7.04, 9.81], [-2.82, 5.63, 11.2], [-1.41, 7.04, 12.61], [-2.82, 5.63, 14.01], [-1.4, 7.04, 15.43], [-2.82, 5.63, 16.82], [-1.46, 7.0, 18.31], [-2.82, 5.63, 20.01], [-4.23, 4.23, 7.03], [2.82, 5.63, 8.36], [-4.23, 4.22, 9.81], [-5.63, 2.82, 11.2], [-4.22, 4.22, 12.61], [0.0, 0.0, 14.01], [-4.23, 4.23, 15.43], [-5.61, 2.81, 16.83], [-4.18, 4.27, 18.31], [-5.58, 2.88, 19.68], [1.41, 4.23, 7.03], [-0.0, 2.82, 8.36], [1.41, 4.22, 9.81], [0.0, 2.82, 11.2], [1.41, 4.22, 12.61], [0.0, 2.82, 14.01], [1.41, 4.23, 15.43], [0.0, 2.83, 16.84], [1.48, 4.2, 18.3], [-0.09, 2.8, 19.56], [-1.41, 1.41, 7.03], [-0.0, 5.63, 8.36], [-1.41, 1.41, 9.81], [0.0, 5.63, 11.2], [-1.41, 1.41, 12.61], [0.0, 5.63, 14.01], [-1.41, 1.41, 15.43], [-0.01, 5.62, 16.84], [-1.41, 1.41, 18.15], [0.07, 5.65, 19.56], [-4.26, 2.82, 33.38], [0.78, 2.06, 32.34], [-2.25, 3.58, 32.34], [-1.44, 1.41, 31.69], [-3.55, 4.23, 30.58], [-0.06, 0.72, 29.77], [-2.83, 2.1, 29.77], [0.67, 5.64, 28.89], [-4.26, 2.82, 27.99], [0.67, 2.12, 27.1], [-2.15, 3.52, 27.1], [-1.44, 1.41, 26.21], [-3.56, 4.23, 25.3], [-0.03, 0.7, 24.41], [-2.86, 2.12, 24.41], [0.66, 5.65, 23.57], [-4.26, 2.82, 22.63], [0.67, 2.07, 21.78], [-2.12, 3.5, 21.79], [-1.43, 1.41, 20.73], [-2.85, 5.64, 33.38], [2.19, 4.88, 32.34], [-0.84, 6.39, 32.34], [-0.03, 4.23, 31.69], [-2.14, 7.04, 30.58], [1.35, 3.53, 29.77], [-1.42, 4.92, 29.77], [-0.74, 2.82, 28.89], [-2.85, 5.64, 27.99], [2.08, 4.93, 27.1], [-0.74, 6.34, 27.1], [-0.03, 4.23, 26.21], [-2.14, 7.04, 25.3], [1.39, 3.52, 24.42], [-1.46, 4.94, 24.42], [-0.73, 2.81, 23.57], [-2.85, 5.64, 22.5], [2.05, 4.96, 21.78], [-0.73, 6.39, 21.77], [-0.04, 4.23, 21.14]], "largest_force_eV_per_A": 0.021}, "run_times": ["structure search with the learned potential PET-MAD and D3 (90 atoms): 119 s on 16 vCPUs (AMD EPYC).", "r²SCAN+rVV10 relaxation of a slab in our DFT code, 3 runs (40 to 90 atoms): 116 to 441 s each on 16 vCPUs (Intel Xeon).", "r²SCAN+rVV10 single point of a slab in our DFT code, 3 runs (40 to 90 atoms): 77 to 241 s each on 16 vCPUs (Intel Xeon)."]}